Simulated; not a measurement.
{"material": "amorphous SiO₂/largely crystalline HfO₂ with an oxide layer of 50% Dy and 50% Ra", "family": "dipole layers between amorphous silica and largely crystalline hafnia", "design": {"dopant": "Dy", "codopant": "Ra", "share": 50}, "added_cations_1e14_per_cm2": {"Dy": 3.63, "Ra": 3.63}, "method": "Learned potentials made this structure. NEP89 quenched the two films, and PET-MAD relaxed them, and then, with every mass set to 25 u, melted the middle of the stack at 5000 K, held it at 3200 K for 4.5 ps, cooled it to 1400 K in 9 ps and then to 100 K, and relaxed it. r²SCAN in our DFT code at 500 eV (PAW, Γ point, dipole correction) then relaxed it for up to 12 steps, towards 0.12 eV/Å. Atoms tagged 0 stayed where the potentials put them, and those tagged 2 moved as one body. The undoped stacks' and crystalline oxides' values were calculated beforehand in our DFT code, with the same PAW files. A threshold shift is the vacuum step of a blank, which is the same stack with a layer of HfO₂, less this stack's. The learned potential is poor for open 4f shells, so it melted Y in place of Dy, and only the DFT relaxation tells the two apart. There Dy is trivalent, with its 4f electrons held in the core, so their levels are left out of the gap.", "check_against_measurements": "This method missed its check: for six elements, differences between mean shifts were 0.32 V off, where 0.25 was allowed and predicting no change gives 0.44. That supports a large change's direction, and not its size. The other quantities are unchecked. Measured with Dy alone, in other stacks: about −0.25 V from a 1 nm cap, of which an unknown share reached the interface (Van Elshocht et al., Journal of Vacuum Science and Technology B 27, 209, 2009). No measured shift was compared for Ra.", "limits": "There is no silicon channel, gate metal or fixed charge, and the layer was put at the interface by hand. The potentials have no explicit long-range electrostatics. PET-MAD's energies favour large dipoles more than r²SCAN's do, so it probably exaggerates differences between layers. The slab's free faces can set its gap. The melt's height is fixed by an assumed volume for each oxide, which the added thickness mostly repeats.", "note": "This is one small glass. Its step scatters from glass to glass by 0.6 to 1.2 V, depending on the layer, so only the mean of many is a prediction. A state's shares are as our DFT code divides it among the atoms, and another division would give other shares.", "caution": "Some of these results are doubtful; see the notes after them.", "zero_of_the_shifts": "The blank only adds HfO₂ to HfO₂, which should shift nothing, yet its vacuum step lies 0.26 ± 0.05 V from that of the stack with no layer, for an unknown cause. So the zero of these shifts is unsure by about that much, and those from the blank were mostly more negative than the measured ones.", "threshold_shift_of_all_cells_V": {"mean": -0.805, "standard_error": 0.084, "cells": 126, "mean_from_the_stack_with_no_layer": -0.534}, "r2SCAN": {"vacuum_step_hafnia_less_silica_eV": -2.181, "slab_gap_eV": 3.252, "highest_filled_state_shares": {"Si": 0.03, "O": 0.95, "Hf": 0.0, "Ra": 0.0, "Dy": 0.02}, "lowest_empty_state_shares": {"Si": 0.0, "O": 0.53, "Hf": 0.43, "Ra": 0.0, "Dy": 0.04}, "threshold_shift_V": 1.021, "largest_force_left_eV_per_angstrom": 0.107, "dopants": {"Dy": {"effective_coordination_number": 5.42, "oxygen_bond_angstrom": 2.27, "share_of_its_oxygens_on_Si": 0.4, "share_of_its_oxygens_on_Hf": 0.65}, "Ra": {"effective_coordination_number": 5.99, "oxygen_bond_angstrom": 2.824, "share_of_its_oxygens_on_Si": 0.43, "share_of_its_oxygens_on_Hf": 0.76}}, "Si_O_Si_bridges": 40, "oxygens_on_one_Si": 16, "O_O_bonds": 0}, "structure_from_the_learned_potentials": {"cell_angstrom": [10.5, 10.5, 30.0], "elements": "Si Si O O Si O Si O Si Si O O O O O O Si O O Si O O Si O O O O O Si O O O O Si O O Si Si O O Si O Si Si O O Si Si O O O O O O Si O O O O O O O Si O O Si O Si Si O O Si O O O O O O Hf O Hf O O O Hf O O O O O O O Hf O O Hf O O O Hf O Hf Hf Hf Hf O Hf O Hf Hf O Hf O O O O O Hf O O Hf Hf O O Hf Hf O O O O O O O O O Hf Hf O O O Hf O Hf Hf O O Ra O Dy Ra O O Dy Ra O O O Dy Ra Dy O O", "tags": "010100001110000111011110010011111110011000011100010101100011100111101110222111122111211111221222111121221221211221212112212121111211122211211112111111111111111111", "positions_angstrom": [[4.026, 0.804, 6.156], [7.032, 2.538, 12.536], [7.85, 9.579, 5.31], [7.591, 7.379, 9.44], [6.425, 9.243, 6.068], [7.815, 1.216, 8.524], [9.622, 6.257, 5.985], [5.628, 2.714, 8.803], [5.252, 8.304, 13.328], [3.173, 2.837, 11.579], [3.219, 6.25, 11.092], [0.784, 2.546, 5.465], [5.471, 4.987, 5.516], [0.204, 5.222, 5.285], [9.85, 6.064, 7.604], [6.511, 7.191, 12.985], [6.688, 1.788, 9.597], [1.454, 10.472, 9.784], [6.724, 6.075, 7.577], [6.268, 6.444, 9.076], [10.341, 4.42, 9.707], [4.013, 3.716, 10.462], [0.365, 3.802, 11.107], [9.876, 7.841, 5.638], [8.093, 5.905, 5.476], [4.989, 9.351, 12.056], [2.8, 4.302, 5.404], [1.184, 4.244, 7.478], [8.188, 6.949, 13.121], [5.786, 0.556, 10.216], [1.661, 2.826, 11.075], [2.8, 2.201, 8.836], [6.246, 5.397, 10.273], [4.08, 3.234, 8.854], [4.663, 6.96, 8.978], [3.598, 0.368, 7.69], [8.024, 10.09, 8.434], [3.137, 6.841, 9.579], [8.418, 5.372, 13.286], [4.524, 2.376, 6.0], [1.084, 0.961, 5.768], [5.212, 10.276, 5.684], [9.383, 9.387, 5.88], [8.77, 8.131, 10.223], [0.594, 5.052, 12.133], [3.821, 1.354, 11.802], [1.238, 4.073, 5.866], [2.177, 0.593, 8.478], [4.113, 4.438, 7.657], [5.666, 9.202, 14.561], [6.049, 7.687, 5.669], [4.002, 7.281, 13.406], [2.629, 0.649, 5.288], [8.318, 9.688, 9.985], [7.037, 7.793, 17.109], [6.734, 9.429, 7.67], [9.28, 9.691, 7.485], [1.032, 0.646, 7.356], [7.328, 2.515, 10.914], [8.183, 2.527, 13.704], [1.829, 6.081, 8.939], [10.432, 10.447, 5.187], [4.257, 4.004, 6.1], [1.221, 8.672, 11.914], [9.818, 2.935, 11.944], [1.224, 8.918, 10.322], [10.35, 8.157, 9.768], [0.467, 5.274, 8.498], [5.178, 0.418, 11.708], [8.748, 7.696, 11.772], [2.576, 8.356, 9.612], [6.55, 6.152, 5.983], [5.461, 9.844, 24.001], [7.927, 8.424, 22.659], [2.912, 9.967, 24.114], [2.466, 1.394, 18.828], [9.209, 2.691, 20.348], [0.241, 1.25, 22.084], [9.884, 4.001, 13.667], [10.434, 9.995, 24.157], [9.763, 1.42, 23.804], [7.476, 6.34, 16.643], [7.443, 8.272, 18.656], [4.551, 6.558, 19.445], [9.53, 4.758, 23.672], [2.612, 7.648, 17.555], [7.877, 9.023, 16.384], [7.019, 3.737, 19.556], [3.829, 5.305, 15.557], [10.481, 4.988, 21.87], [3.023, 6.625, 24.042], [7.951, 4.572, 22.488], [3.619, 2.875, 18.032], [0.527, 3.084, 23.951], [8.396, 6.45, 24.132], [6.683, 10.029, 22.431], [2.43, 4.758, 17.961], [6.013, 3.701, 12.959], [5.378, 4.977, 22.046], [2.539, 3.914, 14.819], [5.491, 1.368, 22.196], [5.721, 8.22, 19.772], [4.166, 8.307, 23.553], [1.856, 3.08, 22.425], [10.024, 2.319, 16.464], [2.679, 8.334, 22.138], [1.568, 10.03, 22.508], [0.368, 2.794, 18.148], [4.218, 1.12, 23.805], [3.98, 6.214, 17.315], [10.289, 0.249, 16.229], [9.588, 8.099, 23.709], [0.336, 6.51, 24.013], [9.816, 5.321, 19.017], [2.756, 4.872, 22.198], [3.976, 9.245, 19.418], [5.744, 1.811, 24.813], [5.36, 4.773, 19.985], [1.426, 3.168, 20.495], [8.614, 3.03, 24.513], [6.892, 6.399, 22.615], [9.344, 9.741, 17.63], [8.002, 0.94, 23.083], [1.679, 6.608, 20.253], [4.286, 5.008, 23.707], [1.147, 4.823, 19.445], [9.355, 0.368, 19.233], [5.386, 7.837, 17.221], [5.469, 8.227, 21.836], [3.442, 3.084, 23.876], [1.509, 10.128, 20.423], [0.241, 8.272, 22.17], [0.776, 2.749, 14.754], [5.515, 6.836, 23.989], [2.696, 1.216, 22.284], [1.65, 6.534, 22.444], [8.63, 4.571, 20.416], [6.39, 10.244, 20.389], [5.974, 4.363, 24.493], [5.011, 4.49, 17.916], [2.011, 8.39, 19.327], [5.179, 1.501, 18.3], [0.496, 1.464, 19.793], [6.803, 2.877, 23.574], [9.276, 4.039, 15.714], [3.273, 3.747, 12.951], [10.129, 6.506, 16.387], [3.39, 2.526, 16.069], [5.101, 5.396, 12.001], [8.709, 10.231, 13.842], [4.137, 3.209, 20.106], [1.167, 5.401, 14.543], [1.893, 6.784, 12.752], [4.169, 10.191, 16.323], [8.174, 1.749, 17.111], [9.0, 7.71, 14.265], [7.1, 6.219, 20.564], [7.45, 1.612, 19.141], [6.652, 3.934, 15.72], [4.166, 0.852, 20.249], [6.272, 1.053, 12.769], [0.267, 8.583, 18.29]]}, "structure_after_r2SCAN": {"cell_angstrom": [10.5, 10.5, 30.0], "elements": "Si Si O O Si O Si O Si Si O O O O O O Si O O Si O O Si O O O O O Si O O O O Si O O Si Si O O Si O Si Si O O Si Si O O O O O O Si O O O O O O O Si O O Si O Si Si O O Si O O O O O O Hf O Hf O O O Hf O O O O O O O Hf O O Hf O O O Hf O Hf Hf Hf Hf O Hf O Hf Hf O Hf O O O O O Hf O O Hf Hf O O Hf Hf O O O O O O O O O Hf Hf O O O Hf O Hf Hf O O Ra O Dy Ra O O Dy Ra O O O Dy Ra Dy O O", "tags": "010100001110000111011110010011111110011000011100010101100011100111101110222111122111211111221222111121221221211221212112212121111211122211211112111111111111111111", "positions_angstrom": [[4.026, 0.804, 6.156], [6.956, 2.667, 12.532], [7.85, 9.579, 5.31], [7.605, 7.406, 9.424], [6.425, 9.243, 6.068], [7.815, 1.216, 8.524], [9.622, 6.257, 5.985], [5.628, 2.714, 8.803], [5.131, 8.419, 13.376], [3.129, 2.962, 11.598], [3.183, 6.307, 11.051], [0.784, 2.546, 5.465], [5.471, 4.987, 5.516], [0.204, 5.222, 5.285], [9.85, 6.064, 7.604], [6.449, 7.398, 13.0], [6.692, 1.804, 9.607], [1.451, 10.501, 9.788], [6.724, 6.075, 7.577], [6.276, 6.48, 9.065], [10.306, 4.441, 9.696], [3.998, 3.78, 10.458], [0.308, 3.878, 11.126], [9.876, 7.841, 5.638], [8.093, 5.905, 5.476], [4.89, 9.479, 12.117], [2.8, 4.302, 5.404], [1.184, 4.244, 7.478], [8.111, 7.113, 13.133], [5.766, 0.6, 10.256], [1.619, 2.925, 11.085], [2.806, 2.203, 8.848], [6.247, 5.455, 10.275], [4.081, 3.242, 8.864], [4.664, 6.99, 8.954], [3.598, 0.368, 7.69], [8.024, 10.09, 8.434], [3.124, 6.872, 9.532], [8.294, 5.527, 13.281], [4.524, 2.376, 6.0], [1.084, 0.961, 5.768], [5.212, 10.276, 5.684], [9.383, 9.387, 5.88], [8.771, 8.161, 10.225], [0.513, 5.164, 12.102], [3.768, 1.476, 11.842], [1.238, 4.073, 5.866], [2.177, 0.593, 8.478], [4.113, 4.438, 7.657], [5.388, 9.286, 14.672], [6.049, 7.687, 5.669], [3.958, 7.31, 13.352], [2.629, 0.649, 5.288], [8.318, 9.71, 9.982], [6.815, 8.072, 17.205], [6.734, 9.429, 7.67], [9.28, 9.691, 7.485], [1.032, 0.646, 7.356], [7.302, 2.575, 10.919], [8.073, 2.699, 13.729], [1.821, 6.091, 8.916], [10.432, 10.447, 5.187], [4.257, 4.004, 6.1], [1.285, 8.706, 11.871], [9.763, 3.048, 11.997], [1.23, 8.94, 10.287], [10.35, 8.17, 9.771], [0.467, 5.274, 8.498], [5.114, 0.529, 11.736], [8.724, 7.773, 11.778], [2.554, 8.384, 9.514], [6.55, 6.152, 5.983], [5.144, 10.163, 24.059], [7.61, 8.744, 22.716], [2.594, 10.287, 24.172], [2.21, 1.725, 18.853], [8.95, 3.026, 20.401], [-0.072, 1.576, 22.153], [9.76, 4.18, 13.683], [10.117, 10.315, 24.215], [9.446, 1.74, 23.862], [7.258, 6.608, 16.803], [7.177, 8.668, 18.736], [4.235, 6.855, 19.535], [9.213, 5.078, 23.729], [2.348, 7.942, 17.59], [7.688, 9.243, 16.435], [6.726, 4.013, 19.718], [3.575, 5.576, 15.626], [10.163, 5.303, 21.946], [2.706, 6.944, 24.1], [7.634, 4.892, 22.545], [3.443, 3.158, 18.049], [0.209, 3.403, 24.008], [8.079, 6.77, 24.19], [6.366, 10.348, 22.489], [2.183, 5.04, 18.006], [5.9, 3.813, 12.905], [5.067, 5.286, 22.114], [2.384, 4.099, 14.824], [5.174, 1.688, 22.253], [5.422, 8.522, 19.799], [3.849, 8.627, 23.61], [1.539, 3.399, 22.483], [9.792, 2.578, 16.512], [2.362, 8.654, 22.196], [1.25, 10.35, 22.566], [0.093, 3.102, 18.206], [3.901, 1.44, 23.863], [3.724, 6.486, 17.369], [10.045, 0.516, 16.327], [9.271, 8.419, 23.767], [0.019, 6.83, 24.071], [9.548, 5.616, 19.075], [2.439, 5.192, 22.255], [3.682, 9.553, 19.443], [5.426, 2.131, 24.871], [5.065, 5.071, 20.045], [1.133, 3.477, 20.563], [8.296, 3.35, 24.571], [6.575, 6.719, 22.672], [9.054, 10.056, 17.721], [7.685, 1.26, 23.141], [1.372, 6.897, 20.296], [3.968, 5.328, 23.764], [0.879, 5.088, 19.461], [9.095, 0.664, 19.353], [5.16, 8.106, 17.367], [5.126, 8.554, 21.898], [3.125, 3.404, 23.933], [1.244, 10.441, 20.484], [-0.086, 8.573, 22.228], [0.648, 2.942, 14.863], [5.197, 7.156, 24.046], [2.379, 1.536, 22.341], [1.332, 6.854, 22.502], [8.352, 4.894, 20.47], [6.078, 10.547, 20.467], [5.657, 4.683, 24.55], [4.792, 4.793, 17.977], [1.728, 8.671, 19.37], [4.942, 1.797, 18.423], [0.225, 1.772, 19.836], [6.486, 3.197, 23.631], [9.09, 4.254, 15.724], [3.164, 3.899, 12.968], [9.945, 6.745, 16.412], [3.291, 2.776, 16.103], [5.075, 5.554, 11.977], [8.369, 10.389, 14.007], [3.827, 3.536, 20.17], [0.99, 5.549, 14.526], [1.855, 6.834, 12.721], [3.815, 10.382, 16.414], [7.953, 1.956, 17.217], [8.867, 7.872, 14.304], [6.795, 6.564, 20.631], [7.184, 1.907, 19.223], [6.453, 4.274, 15.67], [3.868, 1.154, 20.283], [6.209, 1.177, 12.783], [0.001, 8.906, 18.363]]}, "notes_on_the_results": {"known_limit": "Where our DFT code holds a lanthanide's 4f shell in the core, it uses pslibrary's PAW files with an added f projector. That projector was set by agreement with VASP, so a repeat in VASP isn't wholly independent. "}, "run_times": ["melt and quench of 2 cells with the learned potential PET-MAD, 64 runs (162 atoms): 3,016 to 5,166 s each on 4 vCPUs (AMD EPYC, Intel Xeon).", "r²SCAN relaxation in our DFT code, 126 runs (162 atoms): 286 to 3,027 s each on 16 vCPUs (AMD EPYC, Intel Xeon).", "HSE06 single point in our DFT code, 4 runs (162 atoms): 567 to 840 s each on 16 vCPUs (AMD EPYC)."]}